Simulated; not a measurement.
{"formula": "C22H26Cd2N8O18", "space_group": "P-1", "property": "effective masses", "method": {"name": "r²SCAN+rVV10 without spin–orbit coupling or phonons, as the bare bands' conductivity masses, averaged over each edge's carriers at 300 K", "program": "The DFT code and BoltzTraP2 26.3.1"}, "notes": ["A carrier's mass is the harmonic mean over directions.", "The distance to the next band is the least at one k-point, among the states within 0.1 eV of the edge.", "A density-of-states mass gives the effective density of states at 300 K, and can lie under the conductivity mass where a band isn't parabolic.", "Values are capped at 50 mₑ. A heavier mass is only rough, and the interpolation's noise can make it far too light.", "Coordinates of k are in the reciprocal axes of the conventional cell.", "The remaining notes are on the crystal's structure and ground state.", "The gap in r²SCAN+rVV10 is typically 20 to 30% too narrow, by our tests."], "caution": "Some of these results are doubtful; see the notes after them.", "values": {"electron_mass_mₑ": 8.6, "electron_masses_by_direction_mₑ": {"along a": 3.0, "at 7° from c": "over 50", "normal to the ac plane": "over 50"}, "electron_density_of_states_mass_mₑ": 7.8, "effective_density_of_conduction_states_at_300_K_per_cm3": 5.5e+20, "conduction_bottom_at": "zone-boundary point k = (0.5, 0, −0.5)", "distance_to_the_next_conduction_band_eV": 0.3, "hole_mass_mₑ": 20, "hole_masses_by_direction_mₑ": {"at 6° from the normal to the ac plane": 8.7, "at 5° from c": 36, "normal to the bc plane": "over 50"}, "hole_density_of_states_mass_mₑ": 11, "effective_density_of_valence_states_at_300_K_per_cm3": 9.2e+20, "valence_top_at": "Γ", "distance_to_the_next_valence_band_eV": 0.03}, "structure": {"cell": {"a": 7.951, "b": 9.981, "c": 10.488, "alpha": 115.3, "beta": 96.28, "gamma": 91.24}, "sites": [["Cd", "2i", 0.0346, 0.0865, 0.2957], ["C", "2i", 0.1035, 0.7917, 0.2007], ["C", "2i", 0.1243, 0.5409, 0.1988], ["C", "2i", 0.1444, 0.297, 0.2108], ["C", "2i", 0.156, 0.6362, 0.1375], ["C", "2i", 0.1786, 0.3974, 0.1428], ["C", "2i", 0.2363, 0.5869, 0.0155], ["C", "2i", 0.2604, 0.3472, 0.022], ["C", "2i", 0.2539, 0.6954, 0.5884], ["C", "2i", 0.2845, 0.4423, 0.9593], ["C", "2i", 0.4236, 0.7874, 0.4937], ["C", "2i", 0.4689, 0.4199, 0.4499], ["O", "2i", 0.0234, 0.1791, 0.7327], ["O", "2i", 0.0661, 0.3425, 0.3167], ["O", "2i", 0.1895, 0.8876, 0.1813], ["O", "2i", 0.1799, 0.9513, 0.8849], ["O", "2i", 0.193, 0.1224, 0.5049], ["O", "2i", 0.1979, 0.1673, 0.1585], ["O", "2i", 0.3584, 0.4597, 0.7594], ["O", "2i", 0.4264, 0.2668, 0.7923], ["O", "2i", 0.5009, 0.025, 0.1722], ["N", "2i", 0.1809, 0.804, 0.5709], ["N", "2i", 0.2885, 0.8626, 0.5109], ["N", "2i", 0.3618, 0.3854, 0.8277], ["N", "2i", 0.4067, 0.681, 0.5408], ["H", "2i", 0.0578, 0.578, 0.2915], ["H", "2i", 0.1258, 0.1583, 0.5842], ["H", "2i", 0.1748, 0.0259, 0.982], ["H", "2i", 0.2006, 0.6284, 0.6341], ["H", "2i", 0.2312, 0.0265, 0.5011], ["H", "2i", 0.2597, 0.66, 0.9662], ["H", "2i", 0.2965, 0.9627, 0.8655], ["H", "2i", 0.3005, 0.2356, 0.9749], ["H", "2i", 0.3505, 0.3879, 0.4764], ["H", "2i", 0.4121, 0.0833, 0.156], ["H", "2i", 0.4491, 0.4072, 0.3406], ["H", "2i", 0.4371, 0.9445, 0.178], ["H", "2i", 0.4656, 0.1956, 0.55]], "relaxed_in": "r²SCAN+rVV10", "starting_structure": "a measured one from the Crystallography Open Database"}, "ground_state": {"method": "r²SCAN+rVV10", "program": "dft", "energy_above_hull_meV_per_atom": 262, "magnetic_order": "none"}, "notes_on_the_results": {"notes": ["Electrons, whose edge lies at the zone-boundary point k = (0.5, 0, −0.5): 2.95 mₑ along a, 110 at 7° from c and 390 normal to the ac plane, with a harmonic mean of 8.56. Their density-of-states mass, with all bands and valleys, is 7.79 mₑ. At the edge's own wavevector, the next band lies 0.46 eV higher. Among the states within 0.1 eV of the edge, that vertical distance falls to about 0.30 eV.", "Holes, whose edge lies at Γ: 8.71 mₑ at 6° from the normal to the ac plane, 35.5 at 5° from c and 260 normal to the bc plane, with a harmonic mean of 20.4. Their density-of-states mass, with all bands and valleys, is 11.0 mₑ. At the edge's own wavevector, the next band lies 0.10 eV lower. Among the states within 0.1 eV of the edge, that vertical distance falls to about 0.03 eV."], "on_the_method": {"known_error": "We have no test on bands as narrow as its electrons' and holes', whose masses depend strongly on the functional, and whose real carriers often hop as small polarons."}}, "run_times": {"this_property": ["r²SCAN+rVV10 single point with band energies, 5 runs (76 atoms, 18 k-points): from 18 s (bands at 20 k-points) to 95 s (bands at 320 k-points) on 16 vCPUs (AMD EPYC), summing to 4.9 min.", "BoltzTraP2, band interpolation and Boltzmann transport (76 atoms, 8 bands, 311 irreducible k-points): 3 s on 4 vCPUs (AMD EPYC).", "Together these used 78 vCPU-minutes."]}}